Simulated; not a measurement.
{"formula": "C5H7AgO2", "space_group": "P2_1/c", "property": "refractive index and optical absorption", "method": {"name": "r²SCAN+rVV10 by independent particles, moved to HSE06's gap, without excitons, local fields, phonons or spin–orbit coupling", "program": "dft", "known_error": "In our tests on 54 crystals with direct gaps over 1.2 eV, it missed the refractive index measured below the gap by 3% on average, while Abbe numbers were about a quarter too high, and absorption near the edge was often only half the measured."}, "notes": ["Local fields would lower the index and the absorption most for light polarised perpendicular to its layers. In our tests on four layered semiconductors, that index less the one within the layers was 0.2 to 0.6 too high, so a large birefringence may be half the real one, and a small one many times too small or of the wrong sign.", "The onsets share the error of HSE06's gap. In our tests on 80 compounds of Cu or Ag, HSE06 missed the measured gap by 0.35 eV on average, and was usually too narrow.", "Coordinates of k are in the reciprocal axes of the conventional cell.", "The remaining notes are on the crystal's structure and ground state.", "r²SCAN+rVV10 puts Cu's and Ag's filled d levels too high, so such a compound's gap is typically 0.6 to 1.1 eV too narrow, and can close."], "values": {"refractive_index_at_long_wavelengths": 1.8, "electronic_permittivity": 3.24, "refractive_index_at_589_nm": 1.84, "refractive_index_at_589_nm_by_polarisation": {"at 8° from a": 1.74, "along b": 1.85, "nearly perpendicular to the ab plane": 1.94}, "birefringence_at_long_wavelengths": 0.158, "birefringence_at_589_nm": 0.194, "abbe_number": 24, "onset_of_direct_absorption_at_1_per_μm_eV": 3.98, "onset_above_band_gap_eV": 0.07, "onset_of_direct_absorption_at_10_per_μm_eV": 4.06, "direct_absorption_at_589_nm_per_μm": 0, "efficiency_of_an_ideal_solar_cell_0.5_μm_thick_by_direct_absorption_percent": 0.0}, "structure": {"cell": {"a": 10.051, "b": 8.807, "c": 5.892, "beta": 91.57}, "sites": [["Ag", "4e", 0.0691, 0.1231, 0.4109], ["H", "4e", 0.1577, 0.659, 0.7484], ["H", "4e", 0.2819, 0.6414, 0.1061], ["H", "4e", 0.3265, 0.2475, 0.0626], ["H", "4e", 0.388, 0.4969, 1.0056], ["H", "4e", 0.4076, 0.6874, 0.9179], ["H", "4e", 0.4171, 0.1121, 0.911], ["H", "4e", 0.4361, 0.1218, 0.21], ["C", "4e", 0.1539, 0.0141, 0.894], ["C", "4e", 0.2394, 0.5784, 0.7621], ["C", "4e", 0.253, 0.0201, 0.0886], ["C", "4e", 0.3341, 0.6001, 0.9589], ["C", "4e", 0.3645, 0.1314, 0.0685], ["O", "4e", 0.0867, 0.6049, 0.3638], ["O", "4e", 0.149, 0.1307, 0.7656]], "relaxed_in": "r²SCAN+rVV10", "starting_structure": "a measured one from the Crystallography Open Database"}, "ground_state": {"method": "r²SCAN+rVV10", "program": "dft", "energy_above_hull_meV_per_atom": 188, "magnetic_order": "none"}, "notes_on_the_results": {"notes": ["Every transition is moved up by 1.13 eV, which makes the least direct gap 3.98 eV, as in HSE06. The band gap in HSE06 is 3.91 eV, and without phonons nothing is absorbed between the two.", "The transition across r²SCAN+rVV10's least direct gap, at a point near k = (0, 0.04, 0.39), is weak: its Kane energy 2|p|²/m is 0.20 eV, as a mean over polarisations. The first transition at that point whose mean Kane energy is 1 eV or more lies 0.80 eV higher. But absorption is strong just above that gap, so the transition across the least direct gap doesn't describe the edge.", "Some polarisation reaches 1 per μm at 3.98 eV, and at 4.17 eV all of them do, a spread of 0.19 eV.", "Up to 11 eV, the mean ε₂, smoothed, has peaks of 2.3 at 4.8 eV, 1.8 at 5.8 eV, 2.3 at 6.9 eV and 2.3 at 9.4 eV.", "The remaining notes are on the crystal's structure and ground state.", "Its volume ends 5% smaller than in the measured structure from which it began. The calculation leaves out thermal and zero-point expansion."]}, "run_times": {"this_property": ["HSE06 single point with band energies (60 atoms, 24 k-points, bands at 3 k-points): 3.5 min on 32 vCPUs (AMD EPYC).", "r²SCAN+rVV10 single point with independent-particle optics, 2 runs (60 atoms, 40 k-points): 31 s (1 k-point for the optics, 81 empty bands) and 13 min (134 empty bands) on 16 vCPUs.", "Together these used 5.5 vCPU-hours."]}}